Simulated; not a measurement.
{"formula": "C10H10N4", "space_group": "P-1", "property": "effective masses", "method": {"name": "r²SCAN+rVV10 without spin–orbit coupling or phonons, as the bare bands' conductivity masses, averaged over each edge's carriers at 300 K", "program": "The DFT code and BoltzTraP2 26.3.1"}, "notes": ["A carrier's mass is the harmonic mean over directions.", "The distance to the next band is the least at one k-point, among the states within 0.1 eV of the edge.", "A density-of-states mass gives the effective density of states at 300 K, and can lie under the conductivity mass where a band isn't parabolic.", "Coordinates of k are in the reciprocal axes of the conventional cell.", "The remaining notes are on the crystal's structure and ground state.", "In a crystal of molecules, the gap in r²SCAN+rVV10 was typically 35 to 45% narrower than by G₀W₀ in our tests."], "values": {"electron_mass_mₑ": 3.3, "electron_masses_by_direction_mₑ": {"at 3° from c": 1.3, "at 10° from b": 13, "at 8° from the normal to the bc plane": 17}, "electron_density_of_states_mass_mₑ": 4.8, "effective_density_of_conduction_states_at_300_K_per_cm3": 2.6e+20, "conduction_bottom_at": "zone-boundary point k = (0.5, −0.5, 0.5)", "distance_to_the_next_conduction_band_eV": 0.21, "hole_mass_mₑ": 16, "hole_masses_by_direction_mₑ": {"at 23° from the normal to the ac plane": 10, "at 17° from [011]": 16, "at 25° from a": 30}, "hole_density_of_states_mass_mₑ": 11, "effective_density_of_valence_states_at_300_K_per_cm3": 9.3e+20, "valence_top_at": "near k = (0.44, 0.06, −0.29)", "distance_to_the_next_valence_band_eV": 0.1}, "structure": {"cell": {"a": 6.826, "b": 6.999, "c": 9.253, "alpha": 93.97, "beta": 90.49, "gamma": 107}, "sites": [["C", "2i", -0.0061, 0.1287, 0.3133], ["C", "2i", 0.0017, 0.2821, 0.9302], ["C", "2i", 0.0751, 0.8424, 0.822], ["C", "2i", 0.0662, 0.2452, 0.076], ["C", "2i", 0.0919, 0.4104, 0.7115], ["C", "2i", 0.2035, 0.7769, 0.1155], ["C", "2i", 0.2031, 0.1887, 0.3435], ["C", "2i", 0.2483, 0.7411, 0.2563], ["C", "2i", 0.274, 0.2997, 0.1178], ["C", "2i", 0.4636, 0.8073, 0.3156], ["H", "2i", 0.1121, 0.9354, 0.6044], ["H", "2i", 0.1922, 0.5567, 0.5323], ["H", "2i", 0.2382, 0.8849, 0.8465], ["H", "2i", 0.2622, 0.1708, 0.4493], ["H", "2i", 0.3262, 0.8496, 0.0469], ["H", "2i", 0.3798, 0.5819, 0.6718], ["H", "2i", 0.389, 0.3692, 0.0422], ["H", "2i", 0.4749, 0.7326, 0.4133], ["H", "2i", 0.4305, 0.227, 0.763], ["H", "2i", 0.4887, 0.0303, 0.6579], ["N", "2i", 0.1027, 0.6492, 0.344], ["N", "2i", 0.15, 0.3764, 0.8443], ["N", "2i", 0.2383, 0.5105, 0.6257], ["N", "2i", 0.3419, 0.2727, 0.2481]], "relaxed_in": "r²SCAN+rVV10", "starting_structure": "a measured one from the Crystallography Open Database"}, "ground_state": {"method": "r²SCAN+rVV10", "program": "dft", "energy_above_hull_meV_per_atom": 159, "magnetic_order": "none"}, "notes_on_the_results": {"notes": ["The remaining notes are on the crystal's structure and ground state.", "Its volume ends 5% smaller than in the measured structure from which it began. The calculation leaves out thermal and zero-point expansion."], "on_the_method": {"known_error": "We have no test on crystals of molecules or on bands as narrow as its electrons' and holes', whose masses depend strongly on the functional, and whose real carriers often hop as small polarons."}}, "run_times": {"this_property": ["r²SCAN+rVV10 single point with band energies, 6 runs (48 atoms, 24 k-points): from 7 s (bands at 1 k-point) to 38 s (bands at 320 k-points) on 16 vCPUs, summing to 2.1 min.", "BoltzTraP2, band interpolation and Boltzmann transport (48 atoms, 4 bands, 604 irreducible k-points): 6 s on 4 vCPUs (AMD EPYC).", "Together these used 33 vCPU-minutes."]}}